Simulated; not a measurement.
{"step": "Ta(N(CH3)2)4(NH2)* → Ta(N(CH3)2)4* + NH2*", "face": "ε-TaN(10-11)", "about": "Part of a network of reactions for the thermal atomic layer deposition of TaN on itself. The slab was cut from the crystal at rev-vdW-DF2's lattice (a = 5.210, c = 2.913 Å), and is 9.2 Å thick, with its lowest 58% of atoms held and N outermost. In rev-vdW-DF2 it had the lowest surface energy of 12 endings with the film's own formula, of 4 low-index faces that aren't polar, each in its smallest cell. In rev-vdW-DF2's tests of this slab with Cl, CO and an adatom, a finer k-mesh than the energies' moved an energy of adsorption by up to 0.02 eV (0.7%), a wider cell (where the site was the same) by 0.006 eV (0.3%), and more held layers by 0.03 eV (1.1%), where the percentages are of those energies' mean size. Vibrations are taken on a rigid slab, so by the reduced mass the stretch of a bond to one of its N, other than H's, can be a quarter or more too low. The film is taken to be this form of the crystal, though it may grow in another, or be amorphous.", "method": "Plane-wave PAW DFT in our DFT code. rev-vdW-DF2 made the structures and vibrations, from starts that learned potentials proposed, and r²SCAN+rVV10, optB88-vdW and RPBE are single points on those structures. optB88-vdW is close kin to rev-vdW-DF2, so their agreement shows little, and RPBE has no dispersion, so it binds large fragments too weakly. A star marks what is adsorbed. Each fragment is alone in its cell on a clean face, where a film that grows is crowded and rough. Energies are electronic, with no zero-point energy unless they say so. The slab is Ta84N84, with its lowest 98 atoms held, in a cell of 1.96 nm² by 27.5 Å, with a dipole correction. Its k-mesh is 2×2 shifted for structures and 2×2 shifted for energies, which are extrapolated from a Gaussian smearing of 0.2 eV. Each energy had a search for lower electronic states. rev-vdW-DF2's also tested for a magnet, and the other methods have spin only where it found one. Wavenumbers are with the slab held still, so by the reduced mass the stretch of a bond to one of its atoms is too low, by up to about half where that atom is much the lighter. Reactants and products are each at their lowest found, and apart, from runs that aren't among those timed here. Atoms count as bonded within 1.22 times the sum of their covalent radii plus 0.1 Å, and hollows of different stacking aren't told apart.", "search": "The learned potential PET-MAD began 18 scans and 40 guesses with the bonds half made, and refined the lowest, which it also tried at 24 other places. Another learned potential climbed from 32 copies of the lowest tops. A second search began from a low pose of Ta(N(CH3)2)4(NH2)* that DFT had relaxed, and DFT also tried pulling that apart. DFT tried 3 of the lowest paths, and a lower one may exist. Moves between sites and conformers are taken to be faster than the step. One calculator jumped between all these structures, which is the likely cause of any warning on its trajectory's energy.", "known_errors": ["Against 15 barriers of small molecules on Ru, Rh, Ir and NiAl, derived from measurements (three are those of functionals that match molecular beams, one of them RPBE), the mean absolute error was 0.41 eV (46% of the mean size) in rev-vdW-DF2, 0.50 (55%) in r²SCAN+rVV10, 0.35 (39%) in optB88-vdW and 0.16 (18%) in RPBE. On average rev-vdW-DF2 put the 7 from the gas 0.56 eV (77%) too low, the 5 splittings on the surface 0.29 eV (31%) too low and the 3 recombinations 0.28 eV (22%) too high. In rev-vdW-DF2, 29 differences between them of over 0.2 eV (0.87 on average) were 58% off, and 86% had the right sign. So rev-vdW-DF2 missed our pass mark (0.2 eV and 25%, with differences under 50% off and 85% right in sign). RPBE met it. Trends between faces are barely tested. No measured case had a halogen, a precursor or a large ligand, or was on Mo or a silicide.", "In all 26 whole reactions that were checked against tabulated enthalpies (of metal halides, carbonyls and RuO₄), all four methods put the way from the gaseous precursor to the film too far uphill, by a mean 1.6 to 1.9 eV a molecule (47% to 57% of the mean size). Their spread doesn't show this error, and how it's shared among the steps is unknown.", "A random 162 steps were searched again on PET-MAD alone, about three times as hard and from another seed. In rev-vdW-DF2 its top was over 0.1 eV lower (about 14% of a typical barrier) in 24, and that much higher in 11. Only 10 of the lower ones were converged saddles that lead to the products, and those were at most 0.5 eV lower.", "As a test of the program alone, VASP made r²SCAN+rVV10 single points on the same structures for 1099 steps of smaller fragments without spin. Its barriers differed from our DFT code's by a mean 0.004 eV (0.6% of their mean size), and by at most 0.03."], "outcome": "On the lowest proposed path DFT found no saddle, and its start relaxed straight to the products. The top is no stationary point: DFT relaxed it with its reacting coordinates held where PET-MAD's path was highest, and with springs on any other bond within the adsorbate that was about to part.", "top_above_the_reactants_eV": {"optB88-vdW": 0.49, "RPBE": 0.29}, "reaction_energy_eV": {"rev-vdW-DF2": -1.28, "r²SCAN+rVV10": -1.32, "optB88-vdW": -1.38, "RPBE": -1.5, "range": "0.22 eV, 16% of their mean size (0.10 eV without RPBE)", "signs": "agree"}, "rates": {"about": "By transition-state theory, at kT/h over the highest in free energy of the top and the two sides, with no tunnelling, diffusion or count of equivalent paths. Where two fragments meet, a constant is per site, and is to be multiplied by both coverages. The adsorbate's atoms vibrate harmonically on a rigid slab, with imaginary modes and those under 50 cm⁻¹ raised to that, which understates the entropy of what is loosely bound.", "°C": [200, 300, 400], "forward": {"rev-vdW-DF2_zero_point_change_to_the_top_eV": -0.08, "rev-vdW-DF2_prefactor_over_the_top_at_300_°C_per_s": "9.8e+12", "log10_rate_constant_per_s": {"rev-vdW-DF2": [7.8, 8.8, 9.4], "r²SCAN+rVV10": [7.8, 8.8, 9.5], "optB88-vdW": [8.5, 9.4, 10.0], "RPBE": [10.7, 11.1, 11.4], "range": [2.9, 2.3, 2.0], "range_without_RPBE": [0.7, 0.6, 0.6]}}, "backward": {"rev-vdW-DF2_zero_point_change_to_the_top_eV": -0.18, "rev-vdW-DF2_prefactor_over_the_top_at_300_°C_per_s": "4.2e+13", "log10_rate_constant_per_s": {"rev-vdW-DF2": [-4.2, -1.0, 1.3], "r²SCAN+rVV10": [-4.5, -1.2, 1.1], "optB88-vdW": [-4.4, -1.2, 1.1], "RPBE": [-3.7, -0.5, 1.6], "range": [0.8, 0.7, 0.5], "range_without_RPBE": [0.3, 0.2, 0.2]}}}, "in_rev-vdW-DF2": {"apart": {"Ta(N(CH3)2)4(NH2)*": "Ta to 1 N and 2 Ta; N to 1 Ta (×2); N to 2 Ta", "Ta(N(CH3)2)4*": "Ta to 1 N and 4 Ta; N to 1 Ta (×2)", "NH2*": "N to 2 Ta"}, "along_the_path": {"top": {"eV_against_the_top_on_the_structures_mesh": 0.0, "parting_Ta1–N38_Å": 3.03, "bonded": "Ta to 1 N and 2 Ta; C to 1 Ta; H to 1 Ta; N to 1 Ta (×2)"}, "after": {"eV_against_the_top_on_the_structures_mesh": -0.62, "parting_Ta1–N38_Å": 3.41, "bonded": "Ta to 1 N and 2 Ta; N to 1 Ta; C to 1 Ta; H to 1 Ta; N to 2 Ta"}}, "at_the_top": {"bonds_to_the_slab_Å": {"Ta1–N(s)": [2.14], "Ta1–Ta(s)": [3.21, 3.39], "C11–Ta(s)": [2.59], "H12–Ta(s)": [2.18], "N15–Ta(s)": [2.15], "N38–Ta(s)": [2.07]}, "own_bonds_Å": {"Ta1–N6": 2.07, "C2–N6": 1.46, "N6–C7": 1.46, "C11–H12": 1.15, "Ta1–N15": 2.43, "C11–N15": 1.46, "N15–C16": 1.47, "Ta1–N24": 2.03, "C20–N24": 1.47, "N24–C25": 1.45, "Ta1–N33": 2.04, "C29–N33": 1.45, "N33–C34": 1.46}, "bader_charge_e": -0.36, "bader_charges_e": {"Ta1": 2.3, "C2": 0.35, "N6": -1.12, "C7": 0.34, "C11": 0.24, "N15": -1.16, "C16": 0.32, "C20": 0.32, "N24": -1.08, "C25": 0.31, "C29": 0.28, "N33": -1.12, "C34": 0.33, "N38": -1.25}, "work_function_eV": {"clean": 4.27, "with_it": 3.47}, "d_band_centre_of_the_bonded_atoms_when_clean_eV": 0.88, "largest_move_of_a_slab_atom_Å": 0.18, "wavenumbers_cm-1": "53i 51 61 67 81 98 102 117 126 130 141 150 174 180 186 199 209 216 223 230 235 245 252 258 265 279 294 298 315 322 327 335 343 351 370 374 381 413 478 523 530 542 543 597 633 867 925 933 947 1015 1019 1025 1028 1043 1058 1060 1066 1094 1105 1106 1110 1116 1118 1121 1125 1174 1204 1214 1218 1327 1332 1371 1379 1382 1395 1398 1403 1406 1410 1417 1423 1426 1430 1434 1437 1440 1445 1446 1452 1456 1466 1478 1495 1510 2363 2636 2800 2810 2846 2849 2862 2874 2879 2882 2884 2886 2899 2902 2917 2918 2961 2962 2977 3004 3044 3057 3059 3084 3350 3430", "structure_Å": "Ta1 0.00 0.00 1.92; C2 -1.92 0.33 4.43; H3 -2.84 -0.28 4.56; H4 -2.18 1.25 3.90; H5 -1.58 0.61 5.44; N6 -0.87 -0.43 3.75; C7 -0.43 -1.47 4.66; H8 -1.27 -2.14 4.95; H9 0.37 -2.08 4.24; H10 -0.06 -1.03 5.61; C11 0.90 -3.26 1.96; H12 1.69 -3.27 1.12; H13 1.49 -2.90 2.81; H14 0.60 -4.31 2.10; N15 -0.23 -2.40 1.61; C16 -1.50 -2.99 2.05; H17 -1.65 -3.99 1.62; H18 -1.56 -3.06 3.14; H19 -2.34 -2.35 1.72; C20 2.08 0.24 4.12; H21 2.92 0.97 4.07; H22 2.40 -0.55 4.82; H23 1.20 0.75 4.52; N24 1.82 -0.31 2.78; C25 3.07 -0.81 2.26; H26 3.77 0.02 1.99; H27 3.61 -1.43 3.01; H28 2.93 -1.45 1.38; C29 1.57 2.61 2.02; H30 2.30 1.90 1.56; H31 2.02 2.92 2.99; H32 1.50 3.57 1.44; N33 0.26 2.01 2.16; C34 -0.65 3.01 2.72; H35 -0.44 3.19 3.79; H36 -1.69 2.71 2.60; H37 -0.54 3.98 2.19; N38 -2.94 0.64 1.56; H39 -3.32 -0.27 1.83; H40 -3.30 1.32 2.24; Ta(s) -0.33 0.32 -1.25; Ta(s) 0.44 -2.38 -0.44; N(s) 1.08 -0.46 0.14; Ta(s) -3.01 1.29 -0.41"}}, "notes": ["Whatever has over nine atoms other than H is in a wider cell than the rest. Each energy is taken against its own cell's clean slab.", "Another path has a saddle in rev-vdW-DF2, at +0.52 eV from this top."], "run_times": ["a search for a fragment's poses with the learned potential PET-MAD (208 atoms): 4,496 s on 16 vCPUs (Intel Xeon).", "a search for a step's saddles with the learned potential PET-MAD, 2 runs (208 atoms): 3,952 to 5,213 s each on 16 vCPUs (AMD EPYC, Intel Xeon).", "rev-vdW-DF2 search for a saddle and its ends in our DFT code, with the learned potential PET-MAD choosing the steps, 3 runs (208 atoms): 6,247 to 21,050 s each on 16 vCPUs (Intel Xeon).", "rev-vdW-DF2 relaxation of a slab in our DFT code (168 atoms): 202 s on 16 vCPUs (Intel Xeon).", "a run of our DFT code that needed more memory, 2 runs (168 to 208 atoms): 312 to 318 s each on 16 vCPUs (AMD EPYC).", "rev-vdW-DF2 single point on a slab in our DFT code, with a search for lower electronic states, 2 runs (168 to 208 atoms): 676 to 890 s each on 32 vCPUs (AMD EPYC).", "r²SCAN+rVV10 single point on a slab in our DFT code, with a search for lower electronic states, 2 runs (168 to 208 atoms): 593 to 1,000 s each on 16 vCPUs (AMD EPYC, Intel Xeon).", "optB88-vdW single point on a slab in our DFT code, with a search for lower electronic states, 2 runs (168 to 208 atoms): 267 to 496 s each on 16 vCPUs (Intel Xeon).", "RPBE single point on a slab in our DFT code, with a search for lower electronic states, 2 runs (168 to 208 atoms): 186 to 431 s each on 16 vCPUs (AMD EPYC, Intel Xeon).", "rev-vdW-DF2 single point on a slab in our DFT code, with a search for lower electronic states (168 atoms): 192 s on 16 vCPUs (AMD EPYC).", "searches for saddles and their ends with a learned potential, and not DFT (208 atoms): 65 s on one shared H100.", "rev-vdW-DF2 force constants of an adsorbate by finite differences in our DFT code, 7 runs (208 atoms): 3,175 to 7,127 s each on 16 vCPUs (AMD EPYC, Intel Xeon)."]}